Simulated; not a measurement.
{"formula": "TlSH", "space_group": "Cmcm", "property": "band gap", "method": {"name": "HSE06, without phonons or spin–orbit coupling, but for the values that name the coupling", "program": "dft", "known_error": "In our tests on 56 compounds of Tl, Pb or Bi, HSE06 without spin–orbit coupling missed the measured gap by 0.5 eV on average, and was usually too wide."}, "notes": ["The change that spin–orbit coupling makes to the gap is from HSE06 made self-consistent with it.", "In our tests on 16 gaps under 4 eV, HSE06 with the coupling was 0.2 eV narrower than measured on average, and it can be 1 eV narrower in an ionic crystal.", "Coordinates of k are in the reciprocal axes of the conventional cell.", "The remaining notes are on the crystal's structure and ground state.", "The crystal's relaxation began in space group Ama2 with 6 atoms in the primitive cell, and ended within 0.03 Å of the higher symmetry of space group Cmcm."], "structure": {"cell": {"a": 4.745, "b": 6.572, "c": 8.579}, "sites": [["Tl", "4a", 0, 0, 0], ["H", "4c", 0, 0.4145, 0.25], ["S", "4c", 0, 0.6197, 0.25]], "relaxed_in": "r²SCAN", "starting_structure": "a calculated one from the Open Quantum Materials Database"}, "values": {"band_gap_eV": 1.38, "gap_type": "indirect", "valence_top_at": "Γ", "conduction_bottom_at": "zone-boundary point k = (0, 1, 0)", "least_direct_gap_eV": 1.72, "least_direct_gap_at": "Γ", "band_gap_with_spin_orbit_eV": 1.09, "least_direct_gap_with_spin_orbit_eV": 1.57}, "ground_state": {"method": "r²SCAN", "program": "dft", "energy_above_hull_meV_per_atom": 16, "band_gap_eV": 1.09, "band_gap_with_spin_orbit_eV": 0.79, "magnetic_order": "none"}, "notes_on_the_results": {"notes": ["The remaining notes are on the crystal's structure and ground state.", "The crystal lies 16 meV per atom above another structure of this formula, one from OQMD in space group Pbcm."]}, "run_times": {"this_property": ["HSE06 single point with band energies (6 atoms, 144 k-points, bands at 2 k-points): 13 s on 16 vCPUs (AMD EPYC).", "HSE06 single point (6 atoms, 32 k-points): 7 s on 16 vCPUs (AMD EPYC).", "HSE06+SOC single point (6 atoms, 32 k-points): 23 s on 16 vCPUs (AMD EPYC).", "Together these used 11 vCPU-minutes."]}}